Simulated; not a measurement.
{"formula": "ScHfCo", "space_group": "C2/m", "property": "magnetic moments under pressure", "method": {"name": "r²SCAN, from cells of slightly less and more volume with the shape and atoms relaxed, at 0 K", "program": "dft", "known_error": "In our tests of r²SCAN on three strongly magnetic metals, the net moment's fall with pressure was within 12% of the measured one in two of them, but three times too small in YFe₂, and in 29 crystals whose d ln m/d ln V was 1 or more, another meta-GGA found no magnetic order in half, and typically differed by a factor of two in the rest."}, "notes": ["The values leave out spin–orbit coupling.", "The remaining notes are on the crystal's structure and ground state.", "r²SCAN puts the magnetic metals Cr, Fe and Co too low in energy beside many of their compounds, so one that has been made can seem unstable, most of all where that element is among its competing phases.", "r²SCAN can give a metal moments that are too large, or that the real one lacks, and can choose the wrong order."], "values": {"log_moment_slope_with_log_volume": 1.24, "hydrostatic_bulk_modulus_GPa": 95.2}, "structure": {"cell": {"a": 11.308, "b": 3.281, "c": 7.315, "beta": 124.47}, "sites": [["Sc", "4i", 0.0908, 0, 0.3839], ["Hf", "4i", 0.3393, 0, 0.9337], ["Co", "4i", 0.3683, 0, 0.3036]], "relaxed_in": "r²SCAN", "starting_structure": "a calculated one from the Alexandria database"}, "ground_state": {"method": "r²SCAN", "program": "dft", "energy_above_hull_meV_per_atom": 112, "magnetic_order": "antiferromagnetic"}, "notes_on_the_results": {"notes": ["With 2% less and more volume (steps of 0.02 in ln V), and the shape and atoms relaxed, in the same magnetic order, the pressure changes by +1.99 and −1.82 GPa, which is a bulk modulus of 95.2 GPa. Each 1% of volume changes a by 0.36%, b by 0.29% and c by 0.39%, and the angles too.", "The integral of the spin density's size, which is 0.54 μB per atom, changes by −2.63% when squeezed and by +2.32% when stretched, so d ln m/d ln V is 1.24."]}, "run_times": {"this_property": ["r²SCAN relaxation in a fixed cell, 9 runs (12 atoms, 400 k-points, spin-polarised): from 54 s (4 steps) to 2.7 min (3 steps) on 16 vCPUs, summing to 17 min."]}}